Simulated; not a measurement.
{"material": "amorphous SiO₂/largely crystalline HfO₂ with an oxide layer of 75% W and 25% Rb", "family": "dipole layers between amorphous silica and largely crystalline hafnia", "design": {"dopant": "W", "codopant": "Rb", "share": 25}, "added_cations_1e14_per_cm2": {"Rb": 1.81, "W": 5.44}, "method": "Learned potentials made this structure. NEP89 quenched the two films, and PET-MAD relaxed them, and then, with every mass set to 25 u, melted the middle of the stack at 5000 K, held it at 3200 K for 4.5 ps, cooled it to 1400 K in 9 ps and then to 100 K, and relaxed it. r²SCAN at 500 eV (PAW, Γ point, dipole correction) then relaxed it for up to 12 steps, towards 0.12 eV/Å. Atoms tagged 0 stayed where the potentials put them, and those tagged 2 moved as one body. The undoped stacks' and crystalline oxides' values were calculated beforehand in the DFT code, with the same PAW files. A threshold shift is the vacuum step of a blank, which is the same stack with a layer of HfO₂, less this stack's.", "check_against_measurements": "This method missed its check: for six elements, differences between mean shifts were 0.32 V off, where 0.25 was allowed and predicting no change gives 0.44. That supports a large change's direction, and not its size. The other quantities are unchecked. No measured shift was compared for Rb. No measured shift was compared for W.", "limits": "There is no silicon channel, gate metal or fixed charge, and the layer was put at the interface by hand. The potentials have no explicit long-range electrostatics. PET-MAD's energies favour large dipoles more than r²SCAN's do, so it probably exaggerates differences between layers. The slab's free faces can set its gap. The melt's height is fixed by an assumed volume for each oxide, which the added thickness mostly repeats.", "note": "This is one small glass. Its step scatters from glass to glass by 0.6 to 1.2 V, depending on the layer, so only the mean of many is a prediction. A state's shares are as the DFT code divides it among the atoms, and another division would give other shares.", "zero_of_the_shifts": "The blank only adds HfO₂ to HfO₂, which should shift nothing, yet its vacuum step lies 0.26 ± 0.05 V from that of the stack with no layer, for an unknown cause. So the zero of these shifts is unsure by about that much, and those from the blank were mostly more negative than the measured ones.", "threshold_shift_of_all_cells_V": {"mean": -0.943, "standard_error": 0.091, "cells": 125, "mean_from_the_stack_with_no_layer": -0.665}, "r2SCAN": {"vacuum_step_hafnia_less_silica_eV": -1.418, "slab_gap_eV": 3.319, "highest_filled_state_shares": {"Si": 0.0, "O": 0.95, "Hf": 0.03, "W": 0.01, "Rb": 0.0}, "lowest_empty_state_shares": {"Si": 0.0, "O": 0.4, "Hf": 0.06, "W": 0.54, "Rb": 0.0}, "threshold_shift_V": 0.456, "largest_force_left_eV_per_angstrom": 0.042, "dopants": {"Rb": {"effective_coordination_number": 6.53, "oxygen_bond_angstrom": 3.081, "share_of_its_oxygens_on_Si": 0.33, "share_of_its_oxygens_on_Hf": 0.33}, "W": {"effective_coordination_number": 4.38, "oxygen_bond_angstrom": 1.833, "share_of_its_oxygens_on_Si": 0.04, "share_of_its_oxygens_on_Hf": 0.65}}, "Si_O_Si_bridges": 48, "oxygens_on_one_Si": 1, "O_O_bonds": 0}, "structure_from_the_learned_potentials": {"cell_angstrom": [10.5, 10.5, 30.0], "elements": "Si O Si O O Si Si O Si O O O O Si O Si O O O O Si O Si O O Si Si Si O O O O Si O O Si O O O Si O O O Si O Si O O O O O O O Si Si O O O O O O O Si Si Si O Si O O Si O O Hf Hf Hf Hf Hf O O O Hf Hf O Hf Hf O O O O O O Hf O O O O O O Hf Hf O Hf O O O O O O Hf O O O Hf O Hf O Hf Hf O O O O O Hf O Hf O O O O O Hf Hf O Hf Hf O O O O O O O O W O W O O O O O W O O W Rb O O O W O O W O O O O O O Rb", "tags": "111100101001000000000101111000010101001010100010101100110001111111110011222122222111221121121212111112121112121222121121221212121221122121112122111111111111111111111111111", "positions_angstrom": [[7.081, 4.741, 8.846], [4.957, 2.363, 11.65], [1.04, 1.847, 10.948], [10.317, 1.009, 11.582], [0.617, 8.298, 5.523], [5.634, 7.336, 8.204], [5.41, 3.858, 11.174], [6.863, 6.361, 8.653], [9.491, 7.175, 11.07], [8.092, 10.269, 7.599], [0.619, 5.64, 5.659], [4.862, 8.03, 9.476], [3.835, 1.949, 5.033], [0.667, 4.243, 6.489], [4.625, 6.351, 7.378], [8.202, 0.136, 6.005], [4.425, 3.103, 7.274], [7.179, 9.641, 5.193], [0.771, 4.534, 8.087], [8.822, 2.155, 8.233], [4.677, 1.736, 8.113], [5.805, 4.029, 9.59], [8.435, 2.931, 6.866], [2.427, 9.267, 9.581], [6.756, 4.176, 12.058], [2.949, 5.904, 11.331], [3.916, 1.248, 11.03], [1.352, 7.004, 6.119], [7.817, 1.752, 5.882], [5.42, 7.312, 5.031], [9.778, 3.491, 6.166], [10.326, 9.638, 9.942], [3.579, 0.453, 5.676], [9.105, 8.649, 11.617], [2.006, 3.444, 6.056], [3.724, 8.749, 10.408], [9.753, 10.49, 5.524], [1.272, 7.04, 7.752], [3.294, 7.525, 11.484], [5.799, 8.831, 5.598], [4.291, 10.132, 11.138], [2.869, 7.014, 5.57], [2.461, 1.499, 11.703], [7.788, 0.97, 8.648], [6.238, 1.427, 8.436], [0.658, 9.84, 6.021], [8.288, 4.407, 9.906], [2.009, 0.063, 5.466], [10.029, 6.653, 9.582], [0.725, 9.852, 7.63], [8.075, 0.424, 10.128], [8.115, 6.378, 11.514], [3.978, 0.544, 7.254], [3.627, 3.347, 5.878], [0.496, 4.779, 12.01], [1.247, 1.249, 9.433], [5.976, 8.555, 7.19], [4.214, 4.76, 5.28], [7.401, 4.099, 7.39], [2.049, 5.155, 12.522], [0.148, 6.419, 11.949], [3.879, 1.731, 9.496], [8.163, 4.75, 11.5], [0.867, 5.982, 8.885], [9.27, 10.278, 11.086], [4.311, 5.036, 11.386], [1.1, 10.14, 9.145], [9.442, 4.29, 12.416], [4.566, 9.791, 5.115], [4.319, 6.324, 5.775], [0.826, 3.476, 11.041], [2.076, 5.788, 9.962], [6.878, 4.408, 23.437], [9.466, 2.655, 24.536], [4.215, 9.657, 24.528], [2.859, 7.771, 19.496], [9.468, 9.655, 24.533], [8.319, 0.908, 24.961], [5.469, 6.156, 22.952], [2.747, 6.157, 23.148], [1.632, 4.408, 23.439], [0.137, 6.248, 20.82], [6.134, 4.386, 21.218], [8.09, 0.758, 19.532], [9.465, 6.154, 24.535], [5.509, 4.411, 24.912], [4.261, 0.869, 20.946], [1.751, 9.631, 19.434], [0.259, 7.91, 24.902], [1.439, 7.882, 21.319], [0.938, 4.407, 21.258], [1.632, 7.908, 23.432], [6.164, 6.479, 19.075], [8.317, 4.408, 24.963], [9.615, 9.846, 18.998], [0.258, 4.403, 24.909], [0.055, 6.21, 15.66], [6.764, 0.954, 21.256], [9.91, 10.192, 17.06], [2.803, 0.841, 19.549], [1.519, 0.957, 21.282], [6.881, 7.903, 23.433], [1.811, 3.433, 16.748], [2.744, 2.66, 23.152], [3.995, 2.856, 19.298], [3.922, 9.366, 15.829], [4.199, 8.135, 20.983], [0.22, 2.65, 22.953], [0.251, 2.532, 20.824], [7.999, 6.154, 23.142], [9.422, 8.076, 20.912], [5.466, 2.666, 22.952], [6.882, 0.908, 23.434], [2.744, 9.659, 23.14], [7.907, 7.489, 19.645], [5.508, 0.909, 24.9], [5.523, 2.55, 20.679], [0.197, 9.621, 20.79], [8.318, 7.901, 24.961], [8.779, 7.269, 17.664], [7.994, 2.66, 23.147], [3.068, 7.912, 24.959], [4.817, 2.793, 16.394], [4.215, 2.659, 24.538], [6.674, 7.787, 21.316], [1.629, 0.908, 23.434], [6.241, 8.061, 16.901], [3.068, 0.906, 24.959], [9.018, 9.907, 15.219], [0.217, 9.659, 22.948], [5.509, 7.908, 24.904], [5.475, 9.654, 20.805], [6.877, 2.37, 16.912], [3.068, 4.411, 24.969], [4.217, 6.158, 24.538], [5.187, 6.203, 20.857], [5.468, 9.654, 22.945], [0.996, 6.9, 18.972], [7.015, 9.515, 19.465], [8.262, 0.199, 12.565], [0.224, 6.153, 22.955], [8.25, 0.848, 17.472], [0.258, 0.903, 24.907], [7.991, 9.655, 23.151], [8.592, 0.866, 14.192], [3.921, 4.921, 17.604], [5.321, 6.017, 17.178], [8.948, 3.205, 16.716], [6.508, 4.626, 17.087], [9.963, 1.87, 14.185], [7.236, 1.814, 14.93], [3.426, 5.925, 20.133], [10.456, 3.075, 17.653], [3.954, 7.502, 17.812], [1.4, 2.43, 19.154], [4.993, 9.357, 17.175], [7.813, 7.109, 14.484], [5.831, 0.426, 16.969], [0.096, 4.889, 17.906], [9.482, 0.866, 21.023], [3.424, 2.992, 17.476], [4.289, 9.758, 18.962], [6.672, 2.256, 19.009], [10.462, 6.791, 17.299], [9.454, 2.697, 19.209], [5.076, 6.262, 15.474], [0.598, 8.482, 16.884], [8.895, 5.799, 20.069], [0.382, 1.349, 16.955], [3.085, 1.197, 17.554], [2.515, 7.387, 14.558]]}, "structure_after_r2SCAN": {"cell_angstrom": [10.5, 10.5, 30.0], "elements": "Si O Si O O Si Si O Si O O O O Si O Si O O O O Si O Si O O Si Si Si O O O O Si O O Si O O O Si O O O Si O Si O O O O O O O Si Si O O O O O O O Si Si Si O Si O O Si O O Hf Hf Hf Hf Hf O O O Hf Hf O Hf Hf O O O O O O Hf O O O O O O Hf Hf O Hf O O O O O O Hf O O O Hf O Hf O Hf Hf O O O O O Hf O Hf O O O O O Hf Hf O Hf Hf O O O O O O O O W O W O O O O O W O O W Rb O O O W O O W O O O O O O Rb", "tags": "111100101001000000000101111000010101001010100010101100110001111111110011222122222111221121121212111112121112121222121121221212121221122121112122111111111111111111111111111", "positions_angstrom": [[7.077, 4.74, 8.847], [4.958, 2.37, 11.647], [1.05, 1.853, 10.937], [10.33, 1.017, 11.577], [0.617, 8.298, 5.523], [5.634, 7.336, 8.204], [5.407, 3.866, 11.174], [6.863, 6.361, 8.653], [9.489, 7.176, 11.059], [8.092, 10.269, 7.599], [0.619, 5.64, 5.659], [4.859, 8.032, 9.472], [3.835, 1.949, 5.033], [0.667, 4.243, 6.489], [4.625, 6.351, 7.378], [8.202, 0.136, 6.005], [4.425, 3.103, 7.274], [7.179, 9.641, 5.193], [0.771, 4.534, 8.087], [8.822, 2.155, 8.233], [4.677, 1.736, 8.113], [5.799, 4.033, 9.59], [8.435, 2.931, 6.866], [2.423, 9.266, 9.586], [6.754, 4.188, 12.054], [2.943, 5.908, 11.331], [3.922, 1.25, 11.03], [1.352, 7.004, 6.119], [7.817, 1.752, 5.882], [5.42, 7.312, 5.031], [9.778, 3.491, 6.166], [10.326, 9.652, 9.942], [3.579, 0.453, 5.676], [9.122, 8.652, 11.612], [2.006, 3.444, 6.056], [3.724, 8.752, 10.407], [9.753, 10.49, 5.524], [1.272, 7.04, 7.752], [3.296, 7.526, 11.48], [5.799, 8.831, 5.598], [4.293, 10.133, 11.135], [2.869, 7.014, 5.57], [2.463, 1.497, 11.695], [7.788, 0.97, 8.648], [6.238, 1.427, 8.436], [0.658, 9.84, 6.021], [8.287, 4.406, 9.902], [2.009, 0.063, 5.466], [10.025, 6.65, 9.574], [0.725, 9.852, 7.63], [8.074, 0.428, 10.136], [8.114, 6.382, 11.503], [3.978, 0.544, 7.254], [3.627, 3.347, 5.878], [0.498, 4.785, 11.997], [1.25, 1.255, 9.424], [5.976, 8.555, 7.19], [4.214, 4.76, 5.28], [7.401, 4.099, 7.39], [2.042, 5.165, 12.525], [0.146, 6.419, 11.937], [3.879, 1.73, 9.495], [8.162, 4.754, 11.494], [0.866, 5.981, 8.88], [9.275, 10.29, 11.095], [4.306, 5.043, 11.385], [1.102, 10.145, 9.144], [9.448, 4.297, 12.401], [4.566, 9.791, 5.115], [4.319, 6.324, 5.775], [0.836, 3.48, 11.039], [2.065, 5.786, 9.968], [6.94, 4.354, 23.526], [9.528, 2.601, 24.624], [4.277, 9.604, 24.617], [2.943, 7.71, 19.575], [9.53, 9.601, 24.622], [8.381, 0.855, 25.05], [5.531, 6.102, 23.041], [2.81, 6.103, 23.237], [1.694, 4.354, 23.528], [0.223, 6.194, 20.903], [6.215, 4.329, 21.312], [8.186, 0.698, 19.622], [9.527, 6.1, 24.624], [5.572, 4.357, 25.001], [4.357, 0.822, 21.031], [1.842, 9.58, 19.524], [0.321, 7.856, 24.99], [1.519, 7.831, 21.403], [1.015, 4.352, 21.345], [1.694, 7.855, 23.52], [6.252, 6.428, 19.169], [8.38, 4.354, 25.052], [9.708, 9.791, 19.086], [0.32, 4.35, 24.998], [0.082, 6.17, 15.729], [6.856, 0.902, 21.341], [9.994, 10.122, 17.138], [2.901, 0.779, 19.636], [1.61, 0.906, 21.365], [6.943, 7.849, 23.522], [1.91, 3.372, 16.831], [2.807, 2.606, 23.24], [4.092, 2.834, 19.39], [4.051, 9.297, 15.882], [4.281, 8.077, 21.061], [0.282, 2.596, 23.042], [0.345, 2.477, 20.902], [8.062, 6.1, 23.23], [9.505, 8.023, 21.006], [5.528, 2.612, 23.041], [6.944, 0.854, 23.522], [2.807, 9.605, 23.229], [8.001, 7.438, 19.736], [5.57, 0.856, 24.989], [5.619, 2.495, 20.759], [0.281, 9.566, 20.877], [8.381, 7.847, 25.05], [8.854, 7.229, 17.748], [8.056, 2.606, 23.236], [3.13, 7.858, 25.047], [4.925, 2.736, 16.5], [4.278, 2.606, 24.627], [6.754, 7.728, 21.401], [1.691, 0.854, 23.523], [6.349, 8.001, 17.0], [3.13, 0.852, 25.048], [9.123, 9.885, 15.27], [0.279, 9.605, 23.037], [5.571, 7.854, 24.993], [5.555, 9.597, 20.886], [6.984, 2.302, 17.003], [3.13, 4.357, 25.058], [4.279, 6.105, 24.626], [5.267, 6.146, 20.945], [5.53, 9.6, 23.034], [1.08, 6.841, 19.05], [7.104, 9.46, 19.557], [8.306, 0.193, 12.609], [0.286, 6.099, 23.043], [8.342, 0.775, 17.551], [0.321, 0.849, 24.996], [8.053, 9.601, 23.24], [8.673, 0.839, 14.243], [4.035, 4.876, 17.656], [5.447, 5.967, 17.255], [9.055, 3.122, 16.798], [6.62, 4.579, 17.17], [10.038, 1.851, 14.214], [7.322, 1.762, 15.018], [3.503, 5.872, 20.219], [10.57, 3.011, 17.728], [4.05, 7.468, 17.89], [1.505, 2.381, 19.236], [5.083, 9.287, 17.257], [7.83, 7.213, 14.469], [5.935, 0.351, 17.076], [0.178, 4.839, 17.972], [9.572, 0.813, 21.115], [3.528, 2.94, 17.574], [4.379, 9.712, 19.051], [6.774, 2.198, 19.093], [10.529, 6.726, 17.377], [9.558, 2.64, 19.286], [5.202, 6.208, 15.551], [0.681, 8.414, 16.974], [8.982, 5.744, 20.154], [0.458, 1.276, 17.038], [3.198, 1.146, 17.646], [2.632, 7.27, 14.685]]}, "run_times": ["melt and quench of 2 cells with the learned potential PET-MAD, 64 runs (171 atoms): 2,789 to 5,677 s each on 4 vCPUs (AMD EPYC, Intel Xeon).", "r²SCAN relaxation, 128 runs (171 atoms): 146 to 1,477 s each on 16 vCPUs (AMD EPYC, Intel Xeon).", "HSE06 single point, 4 runs (171 atoms): 483 to 1,180 s each on 16 vCPUs (AMD EPYC, Intel Xeon)."]}